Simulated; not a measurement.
{"title": "The binding of F–H pairs in Ru", "host": {"structure": "hexagonal close-packed", "space_group": "P6_3/mmc (194)", "sites_in_the_supercell": 96, "its_shortest_side_Å": 10.8}, "method": "Plane-wave PAW DFT in VASP 6.6.1, at 0 K and with no zero-point energy, in one periodic supercell of the ideal crystal. The learned potential PET-MAD proposed starts, and r²SCAN relaxed them. PBEsol and RPBE are single points on those structures, scaled to each one's own volume, and might themselves prefer others. All three share r²SCAN's corrections for a denser k-mesh and for elastic images. Relaxations were at a fixed lattice, at 420 eV on a 3×3×2 shifted mesh. The pairs' began shaken, and any symmetry that they nearly ended with was then made exact. The guests' values are from final single points at 500 eV, on a 4×4×4 shifted mesh, with Gaussian smearing of 0.2 eV extrapolated to none. The denser mesh is 6×6×6 shifted, with r²SCAN's density held, so VASP warns of its stress and forces, which aren't used. The ratios of the host's axes are r²SCAN's in our DFT code, another code. The potential relaxed 40 placings of the pair, and r²SCAN 5 of those: the nearest few, and the potential's lowest. So a lower form, or a bound one further apart, can have been missed. Sites are compared without the correction for images, with a replaced atom going to the bulk. No run with a guest had spin.", "definitions": "A binding energy is the total energy of the two lone guests' cells, less that of the pair's cell and the perfect one, so it's positive where they attract. It's corrected for each cell's elastic energy with its periodic images, by point dipoles in an anisotropic continuum, from r²SCAN's stresses and stiffness in all three methods. Each guest is on the site that r²SCAN found lowest for it alone, of those listed as tried, and may shift in a pair. Only the lowest place of each sort is given, and another, such as a second kind of void, can lie within 0.03 eV. The host lacks only the atoms that the guests replace. No further vacancy, antisite or third guest takes part, and nothing precipitates, though any of those may lie far lower. Spins are collinear, with no spin–orbit coupling. A relaxation volume is that by which the free crystal would swell, and a moment is that in the atom's own sphere. A guest's neighbours are the host's atoms up to 0.35 Å beyond its nearest. A lone guest's offset of under 0.1 Å from its site may only be left from a shaken start.", "lab_check": "Pairs of a substitutional and an interstitial guest missed our mark against measurements. For O with Ti, V and Ta in Nb, r²SCAN binds too weakly by 0.19, 0.14 and 0.24 eV (27, 25 and 80%), so its mean error is 37% of their mean binding, where the mark was 30%. The signs and the order are right. Those measurements (Lauf and Altstetter, Acta Metall. 27, 1979) rest on a model of trapping in alloys of a few per cent. No other host, and no interstitial but O, was checked.", "known_errors": "The cell's size is probably the largest error. Going from 108 to 256 atoms moved r²SCAN's binding energy of the closest pair by 0.004 eV (2%) for Al–Al in Cu and 0.005 (10%) for Cu–Cu in Al, but by 0.08 (48%) for Ti–O in Al, whose greatest fell by 0.06 (60%). So one of under about 0.1 eV may be the cell's, even where the methods agree. Relaxing at the coarser settings can leave 0.02 eV, which is 20% of a weak binding of 0.1 eV. In five cases, denser meshes moved r²SCAN's by up to 0.024 eV (at most 14% of a case's largest), and the other two methods', with the shared correction, by up to 0.04 (at most 42%). In two, a higher cutoff with harder datasets moved them by up to 0.008 eV (5%). Those tests moved a lone guest's relaxation volume by up to 1.3 Å³ (20%). A harder search with the same potential, from another seed, found no lower pair in 6 of 6 cases. All these tests were in Al or Cu, but for one of the self-consistent mesh in Mo. Halving the smearing moves a binding energy by 0.005 eV on average (5% of a weak one), and by up to 0.025. No second code has repeated these values.", "host's_volume_per_atom_Å³": {"r²SCAN": 13.56, "PBEsol": 13.33, "RPBE": 13.97}, "lone_guests_in_r²SCAN": {"F": {"site": "off-centre in a vacancy of Ru", "other_sites_tried_eV_above_it": {"between the sites": 1.45}, "neighbours_Å": "3 Ru at 2.15", "off_its_site_Å": 0.73, "Bader_charge": -0.68, "relaxation_volume_Å³": 0.2, "principal_elastic_dipoles_eV": [-1.3, 1.2, 1.2]}, "H": {"site": "between the sites", "other_sites_tried_eV_above_it": {"off-centre in a vacancy of Ru": 2.34}, "neighbours_Å": "6 Ru at 1.93", "Bader_charge": -0.2, "relaxation_volume_Å³": 2.2, "principal_elastic_dipoles_eV": [4.6, 4.6, 4.8]}}, "pairs": [{"distance_Å": 2.04, "binding_energy_eV": {"r²SCAN": 0.295, "PBEsol": 0.282, "RPBE": 0.256}, "of_which_the_corrections_eV": {"for_images": -0.002, "to_the_densest_mesh": -0.008}, "r²SCAN": {"shared_neighbours": 0, "change_in_relaxation_volume_Å³": -0.8, "host's_largest_move_Å": 0.07, "F": {"neighbours_Å": "2 Ru at 2.26, 2 Ru at 2.27", "off_its_site_Å": 0.74, "Bader_charge": -0.7}, "H": {"neighbours_Å": "2 Ru at 1.81, 1 Ru at 1.82", "Bader_charge": -0.15}}}, {"distance_Å": 2.05, "binding_energy_eV": {"r²SCAN": 0.468, "PBEsol": 0.433, "RPBE": 0.402}, "of_which_the_corrections_eV": {"for_images": 0.0, "to_the_densest_mesh": 0.0}, "r²SCAN": {"shared_neighbours": 0, "change_in_relaxation_volume_Å³": -0.2, "host's_largest_move_Å": 0.07, "F": {"neighbours_Å": "3 Ru at 2.13", "off_its_site_Å": 0.78, "Bader_charge": -0.68}, "H": {"neighbours_Å": "3 Ru at 1.81", "Bader_charge": -0.16}}}, {"distance_Å": 2.23, "binding_energy_eV": {"r²SCAN": 0.48, "PBEsol": 0.465, "RPBE": 0.417}, "of_which_the_corrections_eV": {"for_images": -0.001, "to_the_densest_mesh": 0.004}, "r²SCAN": {"shared_neighbours": 0, "change_in_relaxation_volume_Å³": -0.5, "host's_largest_move_Å": 0.08, "F": {"neighbours_Å": "1 Ru at 2.11, 2 Ru at 2.16", "off_its_site_Å": 0.76, "Bader_charge": -0.68}, "H": {"neighbours_Å": "2 Ru at 1.92, 2 Ru at 1.95, 1 Ru at 2.13", "Bader_charge": -0.18}}}, {"distance_Å": 3.55, "binding_energy_eV": {"r²SCAN": 0.067, "PBEsol": 0.065, "RPBE": 0.064}, "of_which_the_corrections_eV": {"for_images": 0.001, "to_the_densest_mesh": 0.001}, "r²SCAN": {"shared_neighbours": 0, "change_in_relaxation_volume_Å³": -0.1, "host's_largest_move_Å": 0.07, "F": {"neighbours_Å": "3 Ru at 2.16", "off_its_site_Å": 0.71, "Bader_charge": -0.68}, "H": {"neighbours_Å": "3 Ru at 1.91, 3 Ru at 1.96", "Bader_charge": -0.21}}}, {"distance_Å": 3.98, "binding_energy_eV": {"r²SCAN": -0.083, "PBEsol": -0.082, "RPBE": -0.076}, "of_which_the_corrections_eV": {"for_images": 0.001, "to_the_densest_mesh": 0.0}, "r²SCAN": {"shared_neighbours": 1, "change_in_relaxation_volume_Å³": -0.3, "host's_largest_move_Å": 0.05, "F": {"neighbours_Å": "1 Ru at 2.14, 2 Ru at 2.17", "off_its_site_Å": 0.68, "Bader_charge": -0.68}, "H": {"neighbours_Å": "1 Ru at 1.85, 2 Ru at 1.92, 2 Ru at 1.95, 1 Ru at 1.98", "Bader_charge": -0.2}}}], "greatest_binding_energy_of_these_eV": {"r²SCAN": 0.48, "PBEsol": 0.465, "RPBE": 0.417}, "the_methods'_agreement": {"r²SCAN's_lowest_form_within_0.15_Å_of_the_closest": "attracts in r²SCAN, PBEsol and RPBE", "each_method's_lowest_form": "attracts in r²SCAN, PBEsol and RPBE", "methods_that_prefer_another_form_than_r²SCAN's_by_over_0.02_eV": "none"}, "pairing_constant": {"about": "The number of pairs over the product of the lone guests' numbers, all three counted per host atom, in a dilute solution at equilibrium. It's summed over the listed forms that bind, each by its number of orientations, and has no vibrational or magnetic entropy, so it's good only to an order of magnitude at best. It's less sure where a lone guest rattles on its site, as F does in Cu, whose 24 orientations could as well count as one. The guests may not move fast enough to reach it.", "log10_at_100_°C": {"r²SCAN": 7.1, "PBEsol": 6.8, "RPBE": 6.2}, "log10_at_400_°C": {"r²SCAN": 4.2, "PBEsol": 4.1, "RPBE": 3.7}}, "atoms_near_r²SCAN's_lowest_pair_Å": "F 0.00 0.00 0.00; H 0.00 -1.44 1.69; Ru 1.35 -0.82 2.90; Ru -1.35 -0.82 2.90; Ru 1.39 -2.45 0.76; Ru -1.39 -2.45 0.76; Ru 0.00 1.58 -1.39; Ru 0.00 -3.20 2.91; Ru 1.41 -0.87 -1.39; Ru -1.41 -0.87 -1.39; Ru -1.37 2.33 0.78; Ru 1.37 2.33 0.78; Ru 2.76 -0.06 0.77; Ru -2.76 -0.06 0.77; Ru 0.00 1.50 2.90; Ru 2.71 1.51 -1.36; Ru -2.71 1.51 -1.36", "doubts": ["Some of these results are doubtful; see the notes after them."], "notes_on_the_results": {"doubts": ["Alone, F is in effect an interstitial bound to a vacancy, so part of a binding may be to the vacancy.", "r²SCAN's binding energy is still -0.08 eV in the farthest form, so further shells, and the guests' periodic images, may matter too."]}, "run_times": ["a reference's energy against its size, by r²SCAN in VASP (2 atoms): 155 s on 32 vCPUs (AMD EPYC).", "a reference's energy against its size, by PBEsol in VASP (2 atoms): 89 s on 32 vCPUs (AMD EPYC).", "a reference's energy against its size, by RPBE in VASP (2 atoms): 108 s on 32 vCPUs (AMD EPYC).", "a relaxation by r²SCAN at the quick settings, in VASP, 17 runs (96 to 97 atoms): 1,445 to 33,849 s each on 32 vCPUs (AMD EPYC, Intel Xeon).", "the strained host, for its stiffness, by r²SCAN in VASP, 6 runs (2 atoms): 556 to 1,048 s each on 32 vCPUs (AMD EPYC).", "tests of the perfect cell for a distortion and a moment, by r²SCAN in VASP (96 atoms): 9,716 s on 32 vCPUs (AMD EPYC).", "a single point by r²SCAN at the final settings, and on a denser mesh with its density held, in VASP, 11 runs (96 to 97 atoms): 3,236 to 22,127 s each on 32 vCPUs (AMD EPYC, Intel Xeon).", "a search with the learned potential PET-MAD, 9 runs: 27 to 269 s each on 8 vCPUs (AMD EPYC, Intel Xeon).", "a single point by PBEsol at the final settings, in VASP, 8 runs (96 to 97 atoms): 826 to 2,745 s each on 32 vCPUs (AMD EPYC, Intel Xeon).", "a single point by RPBE at the final settings, in VASP, 8 runs (96 to 97 atoms): 623 to 3,071 s each on 32 vCPUs (AMD EPYC, Intel Xeon)."]}